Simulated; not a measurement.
{"formula": "Ag2SnSe3", "space_group": "Imm2", "property": "orbital make-up of the electronic states", "method": {"name": "r²SCAN+rVV10, with Löwdin's projections of the states", "program": "our DFT code", "known_error": "In our tests on 61 crystals, our DFT code and VASP agreed within 0.05 eV on a centre and 1 point on a share nine times in ten, but another choice of orbitals often changes a share by 10 to 60% of itself, and typically moves a centre by 0.1 eV, or by 0.3 for an early metal's d and 0.7 for a metal's p."}, "notes": ["Our DFT code projects the states on free atoms' orbitals, made orthogonal by Löwdin's method, and our own script averages over energy, so counts and shares are approximate.", "A shell's centre is the mean energy of the middle 80% of its filled states, over all its element's atoms, and its marks are the means around their 10% and 90% points. Its count includes its share of the bonds, so a formally empty shell has one too.", "Energies are from the Fermi level, and states are counted down to −12 eV, or −17 for Sn 5s, Sn 5p and Se 4p. A shell may have gaps between its marks, so its centre is a mean and needn't be a level. Weight in a distant band can pull a mark far out, and the centre too.", "Densities of states are of both spins, and are converged to about 5%, except beside narrow peaks and in dips. Those at the Fermi level are averaged over about 0.1 eV, so beside a steep edge they take in its tail.", "The rest of the states lies in shells that aren't named, such as most elements' outer s, or in no orbital, as between the atoms. Most metals' empty p shells aren't projected on, so their neighbours' counts and shares take in part of that weight.", "These states are calculated without spin–orbit coupling, which would split Se 4p and Sn 5p.", "The remaining notes are on the crystal's structure and ground state.", "r²SCAN+rVV10 puts Cu's and Ag's filled d levels too high, so such a compound's gap is typically 0.6 to 1.1 eV too narrow, and can close."], "caution": "The crystal's structure or ground state is in some doubt; see the notes after the results.", "structure": {"cell": {"a": 4.211, "b": 12.637, "c": 6.164}, "sites": [["Ag", "4d", 0, 0.3357, 0], ["Sn", "2a", 0, 0, 0.0333], ["Se", "2b", 0, 0.5, 0.2702], ["Se", "4d", 0, 0.1678, 0.2505]], "relaxed_in": "r²SCAN+rVV10", "starting_structure": "a calculated one from the Open Quantum Materials Database"}, "values": {"filled_shells": {"Ag 4d": {"electrons_per_atom": 9.8, "centre_eV": -3.72, "lower_mark_eV": -4.8, "upper_mark_eV": -1.9}, "Sn 5s": {"electrons_per_atom": 1.3, "centre_eV": -8.62, "lower_mark_eV": -14.2, "upper_mark_eV": -5.3}, "Sn 5p": {"electrons_per_atom": 2.0, "centre_eV": null, "lower_mark_eV": null, "upper_mark_eV": -2.1}, "Se 4p": {"electrons_per_atom": 4.7, "centre_eV": -3.31, "lower_mark_eV": -5.7, "upper_mark_eV": -0.9}}, "states_at_the_fermi_level_per_eV_per_atom": 0.03, "mean_states_per_eV_per_atom_in_ranges_from_the_fermi_level": {"−1.5 to 0 eV": 0.51, "−0.3 to 0 eV": 0.1, "0 to 0.3 eV": 0.028, "0 to 1.5 eV": 0.19}, "shares_at_the_fermi_level_percent": {"Se 4p": 69, "Ag 4d": 24, "Sn 5p": 2, "Sn 5s": 1, "the rest": 4}, "states_at_the_fermi_level_per_eV_per_atom_of_its_element": {"Ag 4d": 0.022, "Sn 5s": 0.002, "Sn 5p": 0.003, "Se 4p": 0.042}}, "ground_state": {"method": "r²SCAN+rVV10", "program": "our DFT code", "energy_above_hull_meV_per_atom": 34, "magnetic_order": "none"}, "notes_on_the_results": {"notes": ["Part of Sn 5p lies far down, among the s bands, which pull its lower mark down to −13.6 eV, and can pull its centre too, which comes out at −5.63 eV, so neither is given as a value.", "Within 1.5 eV of the Fermi level the density of states, per eV and atom and averaged over about 0.1 eV, is highest (0.94) at −1.00 eV. It stays above half of that from −2.43 to −0.63 eV. Within 1.5 eV of the Fermi level it is lowest (0.019) at +0.10 eV.", "The remaining notes are on the crystal's structure and ground state.", "Another structure of this formula, one built by analogy in space group Cc, lies 16 meV per atom below the crystal."]}, "run_times": {"this_property": ["Our DFT code, r²SCAN+rVV10 single point with density of states (6 atoms, 9×9×9 k-mesh, 17×17×17 k-mesh for the density of states): 71 s on 16 vCPUs (Intel Xeon)."]}}